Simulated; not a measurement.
{"formula": "ZnMnO3", "space_group": "R-3", "property": "surface energy and band edges", "of": {"face": "(0 0 0 1)", "termination": "Zn, with 3 O at 0.78 Å beneath it as cut"}, "method": {"name": "r²SCAN+U (U = 1.7 eV on Mn) on a slab, with HSE06 for the band edges that are marked so", "program": "dft", "known_error": "Magnets with a gap are untested, and on ten faces of other crystals ionisation energies were on average 0.8 eV too low in r²SCAN and 0.4 eV off in HSE06, and up to 1.7 and 1.1 too low. No slab in those tests had a U."}, "notes": ["The slab was started in the crystal's magnetic order, and no other was tried at the face.", "The moments are sizes, for each element's outermost atoms, however deep those lie. Each is within a sphere whose radius is about 0.4 of its atom's shortest bond, so a change in that bond at the face changes the value by that alone.", "The cut breaks 28.2 Zn–O (2.27 Å) bonds per nm², for the two new faces together.", "With a U, the d or f electrons at a face may have several states, and no other was sought.", "The slab is bare and stoichiometric. A learned potential (PET-OMat) chose its cut and starting positions, from which r²SCAN+U relaxed it, with its middle held. A reconstruction may have been missed.", "The remaining notes are on the crystal's structure and ground state.", "In our tests on oxides, the gap in r²SCAN with a U missed measured ones by 0.5 eV on average, and was about as often too wide as too narrow.", "r²SCAN+U can choose the wrong magnetic order, or give one to a crystal that really has none."], "values": {"surface_energy_J_per_m2": 0.65, "ionisation_energy_eV": 6.41, "electron_affinity_eV": 4.35, "ionisation_energy_hse06_eV": 7.24, "electron_affinity_hse06_eV": 3.94, "gap_at_face_eV": 2.07, "tensile_surface_stress_averaged_over_directions_N_per_m": -1.2, "outer_atoms_move_out_from_slab_middle_A": {"Zn": -0.53}, "moment_within_spheres_of_topmost_atoms_μB": {"Mn": 2.6}, "their_moment_within_spheres_in_the_crystal_μB": {"Mn": 2.65}}, "structure": {"cell": {"a": 4.961, "c": 13.757}, "sites": [["Zn", "6c", 0, 0, 0.1339], ["Mn", "6c", 0, 0, 0.3408], ["O", "18f", 0.0155, 0.3745, 0.9229]], "relaxed_in": "r²SCAN+U (U = 1.7 eV on Mn)", "starting_structure": "a calculated one from the Materials Project", "slab": {"atoms": 50, "thickness_A": 22.9, "surface_cell": {"a": 4.96, "b": 4.96, "gamma": 120.0}}}, "ground_state": {"method": "r²SCAN+U", "program": "dft", "energy_above_hull_meV_per_atom": 8, "magnetic_order": "ferromagnetic"}, "run_times": {"this_property": ["The learned potential PET-OMat, first guess at the structure, which DFT may not use (10 atoms): 8 s on 4 vCPUs (AMD EPYC).", "The learned potential PET-OMat, screening and relaxations of candidate slabs, 3 runs (at most 96 atoms): from 65 s (1 face) to 3.3 min (14 faces) on 16 vCPUs, summing to 5.5 min.", "r²SCAN+U relaxation in a fixed cell, 6 runs (spin-polarised, cell with vacuum): from 29 s (30 atoms, 16 k-points, 4 steps) to 12 min (90 atoms, 8 k-points, 6 steps) on 16 vCPUs, summing to 31 min.", "r²SCAN+U single point, 8 runs (spin-polarised, cell with vacuum): from 25 s (30 atoms, 25 k-points) to 3.4 min (60 atoms, 15 k-points) on 16 vCPUs, summing to 13 min.", "r²SCAN+U single point, 4 runs (spin-polarised): from 21 s (10 atoms, 135 k-points) to 47 s (10 atoms, 140 k-points) on 4 vCPUs (AMD EPYC), summing to 1.9 min.", "r²SCAN+U single point with band energies, 2 runs (spin-polarised, cell with vacuum): 75 s (50 atoms, 25 k-points, bands at 14 k-points) and 3.8 min (60 atoms, 15 k-points, bands at 29 k-points) on 16 vCPUs.", "r²SCAN+U single point with band energies (10 atoms, 81 k-points, bands at 1 k-point, spin-polarised): 21 s on 4 vCPUs (AMD EPYC).", "r²SCAN+U single point with band energies (90 atoms, 10 k-points, bands at 22 k-points, spin-polarised, cell with vacuum): 3.9 min on 32 vCPUs (AMD EPYC).", "HSE06 single point with band energies (10 atoms, 81 k-points, bands at 3 k-points, spin-polarised): 11 min on 16 vCPUs (Intel Xeon).", "HSE06 single point, 3 runs (spin-polarised, cell with vacuum): from 4.6 min (30 atoms, 9 k-points) to 46 min (60 atoms, 6 k-points) on 16 vCPUs (AMD EPYC), summing to 60 min.", "Together these used 36 vCPU-hours.", "These runs were for 3 cuts of its faces together."]}}